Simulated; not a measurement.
{"formula": "Cs2NbI4Br2", "space_group": "I4/mmm", "property": "band gap", "method": {"name": "HSE06, without phonons or spin–orbit coupling", "program": "dft", "known_error": "In our one test on a magnet of a 4d or 5d metal HSE06's gap was about 2 eV wider than the measured one, and in 44 magnetic insulators of 3d metals it missed by 0.7 eV on average."}, "notes": ["Whether the gap is direct is judged in the zone of the magnetic cell, which is twice as large as the crystal's primitive cell and folds its bands.", "Spin–orbit coupling, which is left out, may narrow this gap.", "In our tests on 207 iodides, it took 0.2 eV off the gap in the median, and up to 0.5.", "An atomic sphere holds only a third to three quarters of a 4d or 5d ion's spin.", "The remaining notes are on the crystal's structure and ground state.", "r²SCAN+rVV10 can choose the wrong magnetic order, or give one to a crystal that really has none."], "structure": {"cell": {"a": 8.252, "c": 10.537}, "sites": [["Cs", "4d", 0, 0.5, 0.25], ["Nb", "2a", 0, 0, 0], ["I", "8h", 0.2436, 0.2436, 0], ["Br", "4e", 0, 0, 0.24]], "relaxed_in": "r²SCAN+rVV10", "starting_structure": "a calculated one, made by putting other elements into a structure from the Materials Project or the Crystallography Open Database and relaxing it with the learned potential PET-OMat"}, "values": {"band_gap_eV": 1.44, "gap_type": "direct", "least_direct_gap_eV": 1.44, "band_gap_with_spin_orbit_eV": null, "sizes_of_the_largest_moments_within_atomic_spheres_μB": {"Nb": 0.68}}, "ground_state": {"method": "r²SCAN+rVV10", "program": "dft", "energy_above_hull_meV_per_atom": 0, "band_gap_eV": 0.47, "band_gap_with_spin_orbit_eV": 0.45, "magnetic_order": "antiferromagnetic"}, "notes_on_the_results": {"notes": ["HSE06 with spin–orbit coupling isn't set up here for magnets. The change that the coupling makes in r²SCAN+rVV10 would leave a gap of 1.42 eV, but what it does to this partly filled shell there needn't hold in HSE06."]}, "run_times": {"this_property": ["HSE06 single point with band energies (18 atoms, 16 k-points, bands at 6 k-points, spin-polarised): 26 s on 32 vCPUs (AMD EPYC)."]}}